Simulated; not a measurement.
{"reaction": "TaEt5 + HF → TaEt4F + C2H6", "what": "Exchange of Et in pentaethyltantalum with HF, in the gas", "ligands": {"Et": "ethyl"}, "about": "Each species is calculated as one uncharged molecule in vacuum, in its lowest form found, whatever its form in a real solid, liquid or vapour. Molecules are chosen to fill series, and some have never been made.", "series": ["Exchange of X in TaX5 with HF, in the gas", "Exchange of Et in TaEt5 with a co-reactant, in the gas"], "method": {"program": "The DFT code, in Gaussian basis sets, with all electrons and scalar relativity (X2C).", "structures": "Shapes, conformers and spins were searched with the learned potential OrbMol-v2. The lowest few of each spin were then relaxed in PBE0-D3(BJ), which also gave the harmonic vibrations. That used x2c-TZVPPall on C and H, and the energies' basis on other atoms.", "energies": "Single points on those structures, each with a search for lower electronic states, in x2c-TZVPPall (quadruple zeta from K on) with added diffuse functions, and with no counterpoise correction. Open shells are unrestricted, and so is a singlet where that lowers it. Each species has the spin that is lowest in ωB97M-V, which is the main method. ωB97M(2) is a double hybrid.", "CCSD(T)": "On restricted Hartree–Fock orbitals, in x2c-TZVPPall, plus MP2's change on going to x2c-QZVPPall with added diffuse functions. Hf to Hg instead have cc-pwCVTZ-PP and cc-pwCVQZ-PP, with core potentials. The valence is correlated, with any shells just under it, and the rest is frozen. It isn't extrapolated to a complete basis.", "thermal_terms": "An ideal gas at 1 bar, of rigid rotors with PBE0-D3(BJ)'s unscaled harmonic vibrations. The entropy of modes under about 100 cm⁻¹ is damped by Grimme's formula. Only one conformer counts, so entropies and free energies of floppy molecules are rough. All the methods share these terms, and the spin–orbit shift.", "charges_and_bond_orders": "Intrinsic charges and spin populations come from the DFT code's own form of intrinsic atomic orbitals, and bond orders are Wiberg–Mayer indices in similar orbitals.", "spin_orbit_coupling": "Its shift is that of self-consistent two-component PBE0, in a triple-zeta basis with spin–orbit core potentials on heavy atoms. A light degenerate radical has its first-order lowering instead, and a free F, Cl or Br atom has its hydride's shift plus that lowering (an atom's from the DFT code's built-in PBE atom)."}, "check_against_measurements": "On 30 measured exchange enthalpies (nearly all the mean, per ligand, of replacing all of a centre's halides, methyls or hydrides with HF or water), ωB97M-V is off by a mean of 5 kJ/mol (11%), and passes the marks that were set beforehand. Its changes between like molecules are 19% off, and 58 of the 58 clear ones have the right sign. The other methods' mean errors are PBE0-D3(BJ) 15% on 32, r²SCAN-D4 10% on 32, ωB97M(2) 9.7%, CCSD(T) 7.6%. Cases that the two ωB97M functionals were probably fitted to don't count for those.", "check_of_the_search": "Of 139 random reactions that were searched again, with 2.5 times the effort and other random starts, 0 of 263 species and 2 of 32 saddles came out over 4 kJ/mol lower. The largest fall in a barrier was 41 kJ/mol (13%). The reaction enthalpies moved by a mean of 0.1 kJ/mol (0.04%). That leaves out 1 whose repeat hadn't ended.", "products_less_reactants": {"enthalpy_at_298_K_kJ_per_mol": {"ωB97M-V": -217.2, "PBE0-D3(BJ)": -213.2, "r²SCAN-D4": -230.0, "ωB97M(2)": -212.3, "CCSD(T)": -213.2}, "agreement": "The 5 values agree on its sign. They span 18 kJ/mol, or 8% of ωB97M-V's.", "its_parts_kJ_per_mol": {"ωB97M-V electronic energy": -222.2, "spin–orbit shift": 0.0, "PBE0-D3(BJ) zero-point energy": 5.8, "heating to 298 K": -0.7}, "PBE0-D3(BJ)_entropy_at_298_K_J_per_mol_K": 35, "ωB97M-V_Gibbs_energy_at_1_bar_kJ_per_mol": {"298 K": -228, "500 K": -233, "700 K": -236}, "D3(BJ)_dispersion's_part_of_PBE0's_value_kJ_per_mol": 17.9}, "barrier": {"path": "One step, in the reactant's spin, in which one molecule of the co-reactant binds to the centre, and passes a hydrogen to the leaving ligand's donor atom. No other mechanism was searched, and one may be faster. Any complex of the two reactants isn't calculated here. Where a Lewis acid meets a base such as NH3 or H2O, the barrier from their complex can be higher by 100 kJ/mol or more.", "search": "It's the lowest found in 48 tries with the learned potential OrbMol-v2, refined in PBE0-D3(BJ). Only the potential's own saddle, which lies close by, was followed downhill to both sides.", "check_against_measurements": "This kind of step is unchecked, as the check had no such case. A check on 9 measured activation energies (of β-hydride elimination from alkyls of B, Al and Ga, and of the decay of SiH4, Si2H6 and GeH4) missed its marks, as only 5 gave a saddle in PBE0. With ωB97M-V added for such saddles, 9 of the same cases give one, and ωB97M-V is off by a mean of 10 kJ/mol (6.3%), and most on Si2H6, whose saddle lies under its products. Its changes between like molecules are 83% off, and too few are clear for a verdict.", "notes": ["The saddle lies below the separate reactants, which first bind to each other."], "from_the_separate_reactants_to_the_saddle_without_tunnelling": {"enthalpy_at_298_K_kJ_per_mol": {"ωB97M-V": -11.9, "PBE0-D3(BJ)": -6.9, "r²SCAN-D4": -19.7, "ωB97M(2)": -7.0, "CCSD(T)": -3.1}, "agreement": "The 5 values leave its sign open, as at least one is within 4 kJ/mol of zero. They span 17 kJ/mol, or 140% of ωB97M-V's.", "its_parts_kJ_per_mol": {"ωB97M-V electronic energy": -11.9, "spin–orbit shift": 0.3, "PBE0-D3(BJ) zero-point energy": 5.4, "heating to 298 K": -5.7}, "PBE0-D3(BJ)_entropy_at_298_K_J_per_mol_K": -154, "ωB97M-V_Gibbs_energy_at_1_bar_kJ_per_mol": {"298 K": 34, "500 K": 66, "700 K": 98}, "D3(BJ)_dispersion's_part_of_PBE0's_value_kJ_per_mol": -9.4}, "saddle_in_PBE0-D3(BJ)": {"imaginary_wavenumber_cm⁻¹": 288, "breaking": [{"bond": "F–H", "length_Å": 1.045, "order": 0.48}, {"bond": "Ta–C", "length_Å": 2.361, "order": 0.58}], "forming": [{"bond": "C–H", "length_Å": 1.536, "order": 0.25}, {"bond": "Ta–F", "length_Å": 2.332, "order": 0.22}], "moving_hydrogen's_intrinsic_charge_e": 0.4, "centre's_intrinsic_charge_e": 1.47, "atoms_Å": "Ta 0.000 0.000 0.000; C 0.606 -0.401 2.897; C 0.866 0.831 2.034; H -0.357 -0.343 3.401; H 1.378 -0.524 3.661; H 0.604 -1.330 2.315; H 0.533 1.706 2.619; H 1.935 0.995 1.896; C -0.338 -3.163 0.561; C -0.600 -2.037 -0.426; H 0.728 -3.257 0.786; H -0.676 -4.133 0.183; H -0.857 -2.991 1.507; H -1.668 -2.004 -0.675; H -0.087 -2.254 -1.375; C 2.559 0.522 -0.557; C 2.006 -0.791 -0.008; H 2.979 0.425 -1.559; H 3.297 0.978 0.101; H 1.782 1.318 -0.674; H 2.095 -1.599 -0.734; H 2.484 -1.103 0.916; C -0.264 2.061 -2.527; C -0.312 0.624 -2.039; H -1.026 2.670 -2.040; H 0.699 2.530 -2.311; H -0.424 2.130 -3.607; H 0.427 0.011 -2.582; H -1.285 0.173 -2.285; C -2.983 0.345 0.211; C -1.852 -0.030 1.173; H -3.129 -0.401 -0.573; H -3.937 0.439 0.739; H -2.800 1.307 -0.277; H -1.826 0.708 1.980; H -2.048 -0.999 1.635; F -0.420 2.266 0.357; H 0.057 1.802 1.162"}}, "rates": {"method": "Transition-state theory for this one path, with no tunnelling or recrossing, for a free precursor molecule in 100 Pa of the co-reactant. It's capped where the step or its reverse would outrun the collisions of hard spheres 5 Å across. Where the two bind by over about 90 kJ/mol, most of the precursor can be held as their complex, and reacts more slowly than this. It's the forward rate alone, in the high-pressure limit, so a small molecule at a reactor's pressure can be far slower, and a surface far faster. The rates aren't checked against measurements, and an error of 10 kJ/mol changes one 8-fold at 300 °C. The methods share their entropies, whose error can be tenfold too, and isn't in the spread.", "200 °C": {"log10_of_the_rate_per_s": {"ωB97M-V": 3.2, "PBE0-D3(BJ)": 2.6, "r²SCAN-D4": 4.1, "ωB97M(2)": 2.7, "CCSD(T)": 2.2}, "spread_across_methods_in_powers_of_ten": 1.8, "in_ωB97M-V": {"set_by": "the saddle", "ΔH_kJ_per_mol": -13, "log10_of_the_prefactor_of_exp(−ΔH/RT)_per_s": 1.7}}, "300 °C": {"log10_of_the_rate_per_s": {"ωB97M-V": 3.0, "PBE0-D3(BJ)": 2.6, "r²SCAN-D4": 3.7, "ωB97M(2)": 2.6, "CCSD(T)": 2.2}, "spread_across_methods_in_powers_of_ten": 1.5, "in_ωB97M-V": {"set_by": "the saddle", "ΔH_kJ_per_mol": -14, "log10_of_the_prefactor_of_exp(−ΔH/RT)_per_s": 1.8}}, "400 °C": {"log10_of_the_rate_per_s": {"ωB97M-V": 2.9, "PBE0-D3(BJ)": 2.5, "r²SCAN-D4": 3.5, "ωB97M(2)": 2.5, "CCSD(T)": 2.2}, "spread_across_methods_in_powers_of_ten": 1.3, "in_ωB97M-V": {"set_by": "the saddle", "ΔH_kJ_per_mol": -14, "log10_of_the_prefactor_of_exp(−ΔH/RT)_per_s": 1.8}}}, "species": [{"species": "TaEt5", "name": "pentaethyltantalum", "formula": "C10H25Ta", "spin": "singlet", "starts_relaxed": {"by the learned potential": 40, "by DFT, until clearly higher": 2}, "in_PBE0-D3(BJ)": {"bonds_to_the_centre": [{"ligand": "Et", "count": 5, "distances_Å": {"Ta–C": 2.173}, "bond_order": 0.86, "relaxed_force_constant_N_per_m": 184, "ligand's_intrinsic_charge_e": -0.29}], "angles_degrees": {"C–Ta–C": [81, 82, 84, 101, 106, 110, 125, 134, 143]}, "centre's_charge_e": {"intrinsic": 1.39, "Bader": 2.27}, "dipole_moment_D": 1.92, "highest_filled_level_eV": -6.55, "orbital_gap_eV": 5.48, "zero_point_energy_kJ_per_mol": 844.4, "entropy_at_298_K_J_per_mol_K": 566, "strongest_harmonic_infrared_bands_[cm⁻¹,km/mol]": [[421, 49], [3029, 186], [3078, 84], [3090, 78], [3118, 48]], "atoms_Å": "Ta 0.000 0.000 0.000; C 0.479 0.762 3.103; C 0.451 1.301 1.680; H -0.499 0.384 3.403; H 0.770 1.527 3.829; H 1.185 -0.065 3.209; H -0.340 2.066 1.598; H 1.388 1.827 1.457; C 0.210 -2.042 -1.832; C 0.095 -2.156 -0.318; H -0.630 -2.497 -2.357; H 1.139 -2.452 -2.229; H 0.212 -0.982 -2.184; H 0.967 -2.621 0.138; H -0.787 -2.718 -0.017; C 3.010 -0.732 1.053; C 2.158 -0.228 -0.096; H 2.964 -0.055 1.908; H 4.064 -0.835 0.779; H 2.673 -1.713 1.400; H 2.457 0.802 -0.358; H 2.358 -0.820 -0.999; C -0.968 1.231 -2.942; C -0.529 1.463 -1.506; H -0.172 0.769 -3.531; H -1.834 0.565 -2.997; H -1.245 2.159 -3.450; H -1.315 2.017 -0.962; H 0.343 2.136 -1.481; C -2.530 -0.745 -0.055; C -1.730 -0.481 1.207; H -1.938 -0.572 -0.996; H -2.865 -1.777 -0.153; H -3.379 -0.071 -0.178; H -2.111 0.376 1.762; H -1.665 -1.340 1.871"}}, {"species": "HF", "name": "hydrogen fluoride", "formula": "HF", "smiles": "F", "spin": "singlet"}, {"species": "TaEt4F", "name": "tetraethylfluorotantalum", "formula": "C8H20FTa", "spin": "singlet", "starts_relaxed": {"by the learned potential": 40, "by DFT, until clearly higher": 3}, "in_PBE0-D3(BJ)": {"bonds_to_the_centre": [{"ligand": "Et", "count": 1, "distances_Å": {"Ta–C": 2.178}, "bond_order": 0.79, "relaxed_force_constant_N_per_m": 176, "ligand's_intrinsic_charge_e": -0.36}, {"ligand": "Et", "count": 2, "distances_Å": {"Ta–C": 2.141}, "bond_order": 0.93, "relaxed_force_constant_N_per_m": 210, "ligand's_intrinsic_charge_e": -0.24}, {"ligand": "Et", "count": 1, "distances_Å": {"Ta–C": 2.155}, "bond_order": 0.91, "relaxed_force_constant_N_per_m": 204, "ligand's_intrinsic_charge_e": -0.25}, {"ligand": "F", "count": 1, "distances_Å": {"Ta–F": 1.898}, "bond_order": 0.79, "relaxed_force_constant_N_per_m": 359, "ligand's_intrinsic_charge_e": -0.49}], "angles_degrees": {"C–Ta–C": [82, 85, 100, 115, 117, 128], "C–Ta–F": [83, 85, 108, 152]}, "centre's_charge_e": {"intrinsic": 1.64, "Bader": 2.46}, "dipole_moment_D": 1.84, "highest_filled_level_eV": -6.97, "orbital_gap_eV": 5.81, "zero_point_energy_kJ_per_mol": 678.9, "entropy_at_298_K_J_per_mol_K": 547, "strongest_harmonic_infrared_bands_[cm⁻¹,km/mol]": [[535, 46], [623, 72], [3029, 121], [3090, 76], [3109, 54]], "atoms_Å": "Ta 0.000 0.000 0.000; C -2.183 -1.170 -2.090; C -1.838 -0.008 -1.167; H -1.314 -1.538 -2.644; H -2.941 -0.899 -2.832; H -2.578 -2.015 -1.522; H -2.726 0.331 -0.628; H -1.541 0.867 -1.784; C -1.656 -2.214 1.432; C -0.495 -2.030 0.468; H -1.480 -1.680 2.369; H -2.588 -1.833 1.007; H -1.818 -3.265 1.687; H 0.429 -2.446 0.893; H -0.679 -2.554 -0.477; C -1.802 1.565 1.993; C -0.881 1.794 0.805; H -1.282 1.044 2.799; H -2.670 0.962 1.714; H -2.183 2.504 2.405; H -0.007 2.387 1.111; H -1.389 2.352 0.012; C 1.679 1.678 -1.996; C 1.437 0.235 -1.557; H 2.074 2.286 -1.178; H 2.396 1.741 -2.819; H 0.758 2.157 -2.338; H 1.064 -0.371 -2.397; H 2.374 -0.240 -1.237; F 0.940 -0.018 1.649"}}, {"species": "C2H6", "name": "ethane", "formula": "C2H6", "smiles": "CC", "spin": "singlet"}], "run_times": ["search over shapes, conformers and spins, with the learned potential OrbMol-v2, 4 runs (2 to 36 atoms): 10 to 469 s each on 4 vCPUs (AMD EPYC, Intel Xeon).", "PBE0-D3(BJ) relaxations and vibrations, in the DFT code, 2 runs (30 to 36 atoms): 553 to 562 s each on 16 vCPUs (AMD EPYC).", "single points in four functionals, with PBE0's charges and bond orders, in the DFT code, 3 runs (30 to 38 atoms): 176 to 349 s each on 16 vCPUs (AMD EPYC).", "PBE0-D3(BJ) relaxations and vibrations, in the DFT code, 2 runs (2 to 8 atoms): 4 to 12 s each on 4 vCPUs (AMD EPYC).", "single points in four functionals, with PBE0's charges and bond orders, in the DFT code, 2 runs (2 to 8 atoms): 9 to 19 s each on 4 vCPUs (AMD EPYC).", "PBE0 single points without and with spin–orbit coupling, in the DFT code, 2 runs (36 to 38 atoms): 14 to 32 s each on 16 vCPUs (AMD EPYC).", "CCSD(T) in a triple-zeta basis, and MP2 in a quadruple-zeta one, in the DFT code, 3 runs (30 to 38 atoms): 56 to 100 s each on one H200.", "PBE0 single points without and with spin–orbit coupling, in the DFT code, 2 runs (2 to 8 atoms): 3 to 5 s each on 4 vCPUs (AMD EPYC).", "CCSD(T) in a triple-zeta basis, and MP2 in a quadruple-zeta one, in the DFT code, 2 runs (2 to 8 atoms): 3 to 8 s each on 4 vCPUs (AMD EPYC).", "PBE0 single points without and with spin–orbit coupling, in the DFT code (30 atoms): 38 s on 8 vCPUs (Intel Xeon).", "search for the saddle point, with the learned potential OrbMol-v2 (38 atoms): 2,213 s on 4 vCPUs (AMD EPYC).", "PBE0-D3(BJ) saddle search and vibrations, in the DFT code (38 atoms): 770 s on 16 vCPUs (Intel Xeon)."]}